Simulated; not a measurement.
{"defect": "interstitial H", "place": "2.8 Å into the amorphous La₂O₃ from interface 1, amorphous La₂O₃ under amorphous SiO₂", "stack": "amorphous La₂O₃ on amorphous SiO₂", "series": ["interstitial H in a stack of amorphous La₂O₃ on amorphous SiO₂, by its depth at interface 1, amorphous La₂O₃ under amorphous SiO₂"], "model": "The clean cell has 195 atoms and is 11.0 × 11.0 Å in the plane. It repeats 13 Å of amorphous La₂O₃ and 13 Å of amorphous SiO₂, with no vacuum. The periodic stack has 13 Å of amorphous La₂O₃ and 13 Å of amorphous SiO₂, with two abrupt interfaces and no hydrogen. Both glasses were melted and quenched together, with walls to keep their cations from mixing, on the learned potential NEP89, and then annealed on the learned potential PET-MAD, while a restraint kept the layers from polarising along the normal. This one was chosen from 8 that r²SCAN relaxed, by their energies, gaps, built-in fields and odd coordinations. r²SCAN aged it by keeping whichever of 280 local disturbances lowered it, and relaxed its atoms and its period at a fixed area. It is one model of many possible local structures.", "method": "Plane-wave PAW DFT in our DFT code, with waves that fade out about a cutoff of 510 eV and end at 561, the one k-point (¼, ¼, ¼) and 0.01 eV of Gaussian smearing. The meta-GGA r²SCAN and the screened hybrid HSE06 each relaxed all the atoms, at a fixed lattice. The learned potential PET-MAD, which knows no charge, relaxed 68 starts near this site and proposed 31 forms. Rough neutral single points, and then the relaxed states' orbitals, suggested which charges could be stable with the Fermi level between about -0.2 and 5.0 eV on HSE06's scale below. No charge past ±4 was tried, nor past ±2 in a cell that differs from the clean one only by an O atom or an added H. r²SCAN relaxed the likeliest forms, and some that were built by rule, with the charge +1, 0, −1 or −2. In each charge that it held, it also relaxed any new form among the lowest two that another learned potential found from those forms and 32 or more distortions. That search had two rounds, whose starts and forms are counted together, repeats included. The second had more and other distortions, and handed up to twice as many forms to r²SCAN. HSE06 relaxed the lowest of them and further starts, with the charge +1, 0 or −1. Each charge's lowest state was then solved again, in every functional, with a free spin and a search for lower electronic states. A charge counts only if it stays at the defect. Its periodic images are removed by this study's own solution of Komsa and Pasquarello's model, with a Gaussian charge and a fitted dipole between layers of calculated permittivity, lined up at the far atoms. As a check, HSE06 relaxed each state again in a cell of twice the area, without that search. A layer's band edges are calculated apart, in the same functional on a k-mesh, and lined up by the potential at its inner atoms. They are the bulk material's, and lack a thin layer's confinement, though a monolayer's are those of the lone sheet. A crystal's have r²SCAN's shift from spin–orbit coupling, which nothing else has, and a glass's lie in the tails of its bands. No energy has vibrations or temperature.", "known_errors": "Against 10 measured levels of dangling bonds at Si and SiC under SiO₂, HSE06 was 0.58 eV off on average (28% of the gap). That failed our check, as it did no better between like cases than predicting no change. On Si its +1/0 levels were on average 0.31 eV too low (28%), and its 0/−1 levels 0.13 eV too high (12%). On SiC those of a C adatom over a second-layer C, which may not be the measured centre, were 2.01 eV too high (62%). Against 46 measured levels of main-group defects in bulk crystals, placed in the middle of such stacks' channels, HSE06 gave a value for 43, and was 0.13 eV off on average (7% of the gap). That missed our marks, but beat predicting no change between like cases. Against 24 measured levels of transition metals placed likewise, HSE06 was 0.18 eV off on average (13% of the gap). That passed our check. Against 9 measured levels in insulators, which are less surely assigned, HSE06 gave a value for 7, and was 0.54 eV off on average (8% of the insulator's calculated gap), mostly too low. That missed our marks, but beat predicting no change between like cases. Against 36 measured valence offsets at insulators, HSE06 was 0.73 eV off on average (36% of their size), mostly too low. That missed our marks, but beat predicting no change between like cases. HSE06's isotropic hyperfine couplings were a median of 22% from 9 measured ones. That missed our marks, but beat predicting no change between like cases. A 4×4 k-mesh moved r²SCAN's formation energies of seven defects by up to 0.03 eV (about 1%) in a stack on Si that is 12 Å wide, and a Si vacancy's by 0.18 eV (about 5%) in one of 11 Å. The search for forms had one round unless the method says two, and it can miss a lower one, above all in a glass. After one round, a harder search put some charge over 0.1 eV lower in r²SCAN in 18 of 70 random defects, by 0.55 eV on average (19% of those formation energies) and up to 1.3. After two, a third round did so in 8 of 50 others, by 0.47 eV on average (23% of those formation energies) and up to 1.0. A state with fewer than two unpaired electrons had our DFT code's light search for lower electronic states, and its standard one lowered none of 180 such states. In 139 defects, VASP's r²SCAN levels on the same structures differed by 0.02 eV on average (0.8% of the first layer's HSE06 gap).", "notes": ["In HSE06's charge 0 the H is no atom or hydride, but still a proton on an anion, and each electron beyond charge +1 lies on the stack's own atoms beside it.", "In a cell of twice the area, charge −1 relaxed to other bonds, which is part of its change there.", "In charge −1 it lies 4.1 Å into the amorphous La₂O₃ from interface 1, amorphous La₂O₃ under amorphous SiO₂.", "In the cell of twice the area, the stack rearranged far from the defect in charge +1 and 0, so that gives no check."], "conventions": "Edges, levels and orbitals count from each functional's own valence edge of amorphous La₂O₃, where that layer comes nearest to the defect. A formation energy has the Fermi level there, and exchanges atoms with H₂ molecules. Atoms keep their numbers in the clean stack. The near atoms' places count from the defect's centre, with z across the layers. Each is at its periodic image nearest that, so a bond may cross the cell's edge. An IAO charge is an atom's charge in our DFT code's intrinsic atomic orbitals. A distortion includes any shift of whole layers against each other, which so small a cell can exaggerate.", "band_edges_eV": {"HSE06": {"amorphous La₂O₃": {"valence": 0.0, "conduction": 4.72}, "amorphous SiO₂": {"valence": -2.1, "conduction": 5.37}}, "HISS": {"amorphous La₂O₃": {"valence": 0.0, "conduction": 5.35}, "amorphous SiO₂": {"valence": -2.38, "conduction": 6.16}}, "TASK": {"amorphous La₂O₃": {"valence": 0.0, "conduction": 4.85}, "amorphous SiO₂": {"valence": -2.16, "conduction": 6.34}}, "r²SCAN": {"amorphous La₂O₃": {"valence": 0.0, "conduction": 3.73}, "amorphous SiO₂": {"valence": -1.89, "conduction": 4.47}}}, "lowest held charges as the Fermi level rises through the gap of amorphous La₂O₃": {"HSE06": ["+1", "−1"], "HISS": ["+1", "−1"], "TASK": ["+1", "−1"], "r²SCAN": ["+1", "−1"]}, "charge_transition_levels": [{"charges": "+1/0", "eV": {"HSE06": 4.13, "HISS": 4.66, "TASK": 3.76, "r²SCAN": 3.33}, "against amorphous La₂O₃": {"in the gap": ["HSE06", "HISS", "TASK", "r²SCAN"]}, "in_HSE06": {"both_charges_can_be_the_lowest": false, "note": "The two charges differ in their bonds, so the distortion and any relaxation energy include that rebonding, which may have a barrier.", "from the edges of amorphous La₂O₃, eV": {"over_valence": 4.13, "under_conduction": 0.6}, "from the edges of amorphous SiO₂, eV": {"over_valence": 6.23, "under_conduction": 1.24}, "at the fixed atoms of charge 0": {"vertical_level_eV": 2.77, "relaxation_energy_eV": 1.36}}}, {"charges": "+1/−1", "eV": {"HSE06": 3.24, "HISS": 3.75, "TASK": 2.51, "r²SCAN": 2.42}, "against amorphous La₂O₃": {"in the gap": ["HSE06", "HISS", "TASK", "r²SCAN"]}, "in_HSE06": {"both_charges_can_be_the_lowest": true, "note": "The two charges differ in their bonds, so the distortion and any relaxation energy include that rebonding, which may have a barrier.", "from the edges of amorphous La₂O₃, eV": {"over_valence": 3.24, "under_conduction": 1.49}, "from the edges of amorphous SiO₂, eV": {"over_valence": 5.34, "under_conduction": 2.14}}}, {"charges": "0/−1", "eV": {"HSE06": 2.34, "HISS": 2.84, "TASK": 1.25, "r²SCAN": 1.51}, "against amorphous La₂O₃": {"in the gap": ["HSE06", "HISS", "TASK", "r²SCAN"]}, "in_HSE06": {"both_charges_can_be_the_lowest": false, "note": "The two charges differ in their bonds, so the distortion and any relaxation energy include that rebonding, which may have a barrier.", "from the edges of amorphous La₂O₃, eV": {"over_valence": 2.34, "under_conduction": 2.38}, "from the edges of amorphous SiO₂, eV": {"over_valence": 4.44, "under_conduction": 3.03}, "at the fixed atoms of charge 0": {"vertical_level_eV": 4.89, "relaxation_energy_eV": 2.54}, "at the fixed atoms of charge −1": {"vertical_level_eV": 0.01, "relaxation_energy_eV": 2.33}}}], "U = E(q+1) + E(q−1) − 2E(q), in eV, by q": {"0": {"HSE06": -1.79, "HISS": -1.81, "TASK": -2.51, "r²SCAN": -1.82}}, "charge_states": [{"charge": "+1", "formation_energy_eV": {"HSE06": -3.16, "HISS": -3.72, "r²SCAN": -2.36}, "in_HSE06": {"net_spin_moment_mu_B": 0, "atoms": [{"atom": "H196", "bonds_angstrom": {"O62": 0.969, "La12": 2.642}, "bond_angles_degrees": [90.2], "iao_charge": 0.35}, {"atom": "La8", "bonds_angstrom": {"O132": 2.281, "O153": 2.333, "O66": 2.351, "O178": 2.549, "O81": 2.738, "O56": 2.761}, "iao_charge": 1.1, "iao_charge_in_the_clean_stack": 1.1}, {"atom": "O168", "bonds_angstrom": {"La12": 2.279, "La3": 2.566, "La19": 2.636, "La11": 2.726}, "bond_angles_degrees": [89.6, 90.6, 105.5, 106.5, 121.4, 134.2], "iao_charge": -0.77, "iao_charge_in_the_clean_stack": -0.77}, {"atom": "La10", "bonds_angstrom": {"O87": 2.293, "O56": 2.321, "O86": 2.361, "O75": 2.421, "O178": 2.545, "O81": 2.847}, "iao_charge": 1.08, "iao_charge_in_the_clean_stack": 1.1}, {"atom": "O195", "bonds_angstrom": {"La16": 2.331, "La3": 2.35, "La22": 2.375}, "bond_angles_degrees": [100.7, 106.7, 152.3], "iao_charge": -0.71, "iao_charge_in_the_clean_stack": -0.72}], "new_bonds_angstrom": {"La8–O81": 2.74, "La12–H196": 2.64, "La19–O168": 2.64, "O62–H196": 0.97}, "broken_bonds_angstrom": {"La8–O168": 3.39, "La10–O195": 3.45}, "largest_move_of_a_host_atom_angstrom": {"within 5 Å": 0.36, "beyond": 0.39}, "included_correction_for_periodic_images_eV": -0.02, "near_atoms_angstrom": {"H196": [0.03, -0.05, -0.47], "O62": [0.55, 0.42, 0.2], "O134": [-1.55, 0.12, -2.12], "La12": [-1.3, 2.18, -0.98], "La15": [-0.15, 0.91, 2.61], "La24": [1.92, -1.98, 0.39], "O187": [0.26, -1.57, 2.57], "O167": [-1.81, 2.01, 1.36], "O131": [0.59, -2.63, -1.48], "La28": [-1.53, -2.21, -2.25], "O177": [-1.86, -3.23, 0.04], "O84": [-2.16, -0.18, 3.3], "La7": [-2.33, -2.49, 2.04], "La3": [1.92, 1.76, -3.06], "O45": [3.86, -0.58, 1.0], "O63": [2.15, 1.82, 2.87], "O168": [0.15, 3.42, -2.22], "La19": [0.25, -5.2, -1.11], "O195": [0.87, 2.0, -5.14], "La16": [0.79, -0.22, -5.85], "La11": [-1.91, 4.21, -3.81], "O153": [2.24, -5.06, -2.49], "O178": [3.67, 2.89, -4.14], "O66": [1.64, -3.94, -5.29], "La8": [2.13, 4.88, -4.56], "O132": [-0.1, 4.91, -5.07], "O87": [3.4, 0.57, -6.7], "La22": [-0.26, 3.28, -6.79], "La10": [3.84, 2.83, -6.68], "O56": [1.93, 4.04, -7.18], "O81": [4.45, 5.49, -5.88], "O75": [-4.95, 2.91, -7.66], "O86": [3.69, 2.63, -9.03]}}, "higher_forms_without_the_electronic_search": {"r²SCAN": [{"eV_higher": 0.04, "net_spin_moment_mu_B": 0, "new_bonds_angstrom": {"La8–O81": 2.63, "La12–H196": 2.68, "La17–O89": 2.73, "La18–O55": 2.85, "La35–O178": 2.84, "O62–H196": 0.97}, "broken_bonds_angstrom": {"La8–O178": 3.42, "La27–O55": 3.57, "La33–O58": 3.38}}, {"eV_higher": 0.09, "net_spin_moment_mu_B": 0, "new_bonds_angstrom": {"La8–O81": 2.98, "La34–H196": 2.7, "O62–H196": 0.97}, "broken_bonds_angstrom": {"La8–O168": 3.23, "La34–O62": 3.35}}, {"eV_higher": 0.5, "net_spin_moment_mu_B": 0, "new_bonds_angstrom": {"La2–O81": 2.68, "La10–O195": 2.77, "La12–H196": 2.7, "La13–O76": 2.96, "La13–O176": 3.08, "La28–O41": 2.54, "O74–H196": 0.97}, "broken_bonds_angstrom": {"La10–O81": 4.16, "La11–O58": 3.26, "La19–O168": 3.71, "La28–O177": 3.71, "La33–O41": 3.72}}]}}, {"charge": "0", "formation_energy_eV": {"HSE06": 0.97, "HISS": 0.94, "r²SCAN": 0.97}, "in_HSE06": {"net_spin_moment_mu_B": 1, "atoms": [{"atom": "H196", "bonds_angstrom": {"O62": 0.981, "La12": 2.65, "La24": 2.764}, "bond_angles_degrees": [83.5, 86.2, 160.4], "iao_charge": 0.31}], "new_bonds_angstrom": {"La12–H196": 2.65, "La19–O168": 2.93, "La24–H196": 2.76, "O62–H196": 0.98}, "largest_move_of_a_host_atom_angstrom": {"within 5 Å": 0.35, "beyond": 0.2}, "hirshfeld_spins": {"La7": 0.19, "La1": 0.12, "La28": 0.11, "La15": 0.11}, "hyperfine_couplings_MHz": [{"atom": "La7", "isotope": "La-139", "isotropic": 149.0, "principal_values": [132.7, 133.4, 180.8]}, {"atom": "La1", "isotope": "La-139", "isotropic": 103.9, "principal_values": [94.4, 96.6, 120.7]}, {"atom": "La12", "isotope": "La-139", "isotropic": 61.8, "principal_values": [52.7, 55.9, 76.8]}, {"atom": "La28", "isotope": "La-139", "isotropic": 62.3, "principal_values": [55.3, 58.0, 73.6]}], "localised_orbitals": [{"eV": 3.28, "spin": "up", "filling": 1.0, "share_on_the_near_atoms": 0.79, "largest_shares": {"H196": 0.28, "La7": 0.11, "La1": 0.07, "O70": 0.06}}], "included_correction_for_periodic_images_eV": 0.0, "near_atoms_angstrom": {"H196": [0.0, 0.0, 0.0], "O62": [0.74, 0.62, 0.19], "La12": [-1.27, 2.09, -1.02], "La15": [-0.17, 0.94, 2.58], "La24": [1.94, -1.93, 0.39], "O134": [-1.4, 0.22, -2.52], "O187": [0.33, -1.53, 2.56], "O131": [0.6, -2.6, -1.46], "O167": [-1.8, 2.12, 1.35], "La28": [-1.5, -2.11, -2.22], "O177": [-1.74, -3.39, 0.02], "La7": [-2.27, -2.43, 1.93], "La3": [1.89, 1.64, -2.99], "O84": [-2.14, -0.17, 3.33], "O45": [3.85, -0.58, 1.0], "O63": [2.16, 1.82, 2.89], "O168": [0.17, 3.35, -2.33]}}, "higher_forms_without_the_electronic_search": {"HSE06": [{"eV_higher": 0.04, "net_spin_moment_mu_B": 1, "new_bonds_angstrom": {"La8–O81": 2.57, "La17–O89": 2.63, "La18–O55": 2.69, "La19–O168": 2.64, "La34–O62": 2.78, "La35–O178": 2.7, "O62–H196": 0.98}, "broken_bonds_angstrom": {"La8–O178": 3.59, "La24–O62": 3.56, "La27–O55": 3.71, "La33–O58": 3.58}}], "r²SCAN": [{"eV_higher": 0.46, "net_spin_moment_mu_B": 1, "new_bonds_angstrom": {"La17–O89": 2.49, "O142–H196": 1.01}, "broken_bonds_angstrom": {"La17–O142": 3.55}}]}}, {"charge": "−1", "formation_energy_eV": {"HSE06": 3.31, "HISS": 3.78, "r²SCAN": 2.48}, "in_HSE06": {"net_spin_moment_mu_B": 0, "atoms": [{"atom": "H196", "bonds_angstrom": {"La3": 2.423, "La24": 2.595, "La31": 2.597, "La34": 2.724}, "bond_angles_degrees": [91.8, 96.8, 96.8, 97.7, 129.8, 133.5], "iao_charge": -0.29}], "new_bonds_angstrom": {"La3–H196": 2.42, "La17–O89": 3.05, "La24–H196": 2.6, "La31–H196": 2.6, "La34–H196": 2.72}, "largest_move_of_a_host_atom_angstrom": {"within 5 Å": 0.83, "beyond": 0.29}, "localised_orbitals": [{"eV": 0.47, "spin": "both", "filling": 1.0, "share_on_the_near_atoms": 0.84, "largest_shares": {"H196": 0.46, "O142": 0.08}}], "included_correction_for_periodic_images_eV": -0.01, "near_atoms_angstrom": {"O62": [0.74, 0.94, 0.4], "La12": [-1.03, 2.0, -0.96], "La24": [1.93, -1.65, 0.26], "La15": [-0.08, 1.0, 2.51], "O134": [-1.59, 0.12, -2.3], "O187": [0.37, -1.47, 2.52], "O131": [0.56, -2.5, -1.5], "O167": [-1.94, 2.03, 1.28], "H196": [3.01, 0.14, -1.27], "La28": [-1.56, -2.17, -2.38], "O177": [-1.77, -3.24, 0.05], "La7": [-2.34, -2.39, 2.02], "O84": [-2.15, -0.18, 3.26], "La3": [2.14, 1.62, -2.98], "La34": [3.42, 2.05, 0.63], "O168": [0.23, 3.21, -2.49], "O45": [3.89, -0.58, 1.09], "O63": [2.19, 1.9, 2.94], "La31": [5.35, -0.98, -1.09]}}, "change of HSE06's formation energy in a cell of twice the area, eV": -0.07, "higher_forms_without_the_electronic_search": {"r²SCAN": [{"eV_higher": 0.3, "net_spin_moment_mu_B": 0, "new_bonds_angstrom": {"La1–O62": 2.61, "La3–O134": 2.94, "La7–O62": 2.68, "La12–H196": 2.72, "La13–O184": 3.14, "La15–H196": 2.64, "La28–O62": 2.5}, "broken_bonds_angstrom": {"La15–O62": 3.46, "La24–O62": 4.18, "La34–O62": 5.91}}, {"eV_higher": 0.35, "net_spin_moment_mu_B": 0, "new_bonds_angstrom": {"La11–O74": 2.97, "La12–H196": 2.67, "La19–H196": 2.62, "La25–H196": 2.39}}, {"eV_higher": 2.06, "net_spin_moment_mu_B": 0, "new_bonds_angstrom": {"La3–O134": 3.08, "La12–H196": 2.59, "La15–H196": 2.64, "La24–H196": 2.76, "O62–H196": 1.01}}, {"eV_higher": 2.26, "net_spin_moment_mu_B": 0, "new_bonds_angstrom": {"La8–O81": 2.63, "La10–O195": 2.8, "La17–O89": 2.67, "La18–O55": 2.67, "La34–H196": 2.78, "La35–O178": 2.66, "O62–H196": 1.03}, "broken_bonds_angstrom": {"La8–O168": 3.19, "La8–O178": 3.6, "La24–O62": 3.35, "La27–O55": 3.7, "La33–O58": 3.5}}]}}], "charges_tried_and_not_held": {"r²SCAN": {"−2": "an electron lay in the stack's own empty states, wholly or in part"}}, "agreement_of_the_functionals": {"formation_energies_of_one_sign": "3 of 3"}, "run_times": ["r²SCAN relaxation in our DFT code, 35 runs (195 to 196 atoms): 94 to 2,474 s each on 16 vCPUs (AMD EPYC, Intel Xeon, Intel Xeon 6975P-C).", "search of the defect's forms with the learned potential PET-MAD, 2 runs (196 atoms): 244 to 317 s each on 16 vCPUs (Intel Xeon).", "r²SCAN single point with a search for lower states in our DFT code, 4 runs (195 to 196 atoms): 114 to 618 s each on 16 vCPUs (AMD EPYC, Intel Xeon).", "r²SCAN rough single points on the proposed forms in our DFT code, 5 runs (196 atoms): 69 to 261 s each on 16 vCPUs (AMD EPYC, Intel Xeon).", "relaxations with a learned potential, and not DFT, 6 runs (196 atoms): 8 to 16 s each on one shared H100.", "HSE06 relaxation in our DFT code, 5 runs (195 to 196 atoms): 438 to 3,220 s each on 16 vCPUs (AMD EPYC, Intel Xeon).", "HSE06 single point with a search for lower states in our DFT code (195 atoms): 28 s on one H200.", "HSE06 single point with a search for lower states in our DFT code, 6 runs (196 atoms): 548 to 2,044 s each on 32 vCPUs (AMD EPYC, Intel Xeon).", "HISS single point with a search for lower states in our DFT code, 3 runs (196 atoms): 878 to 1,245 s each on 32 vCPUs (Intel Xeon).", "HISS single point with a search for lower states in our DFT code (195 atoms): 43 s on one H200.", "TASK single point with a search for lower states in our DFT code, 4 runs (195 to 196 atoms): 116 to 408 s each on 16 vCPUs (AMD EPYC, Intel Xeon).", "HSE06 relaxation in our DFT code, 4 runs (390 to 391 atoms): 36 to 120 s each on one H100."]}